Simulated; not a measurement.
{"formula": "SrZrPt2Ga2", "space_group": "P-3m1", "property": "orbital make-up of the electronic states", "method": {"name": "r²SCAN, with Löwdin's projections of the states", "program": "our DFT code", "known_error": "In our tests on 61 crystals, our DFT code and VASP agreed within 0.05 eV on a centre and 1 point on a share nine times in ten, but another choice of orbitals often changes a share by 10 to 60% of itself, and typically moves a centre by 0.1 eV, or by 0.3 for an early metal's d and 0.7 for a metal's p."}, "notes": ["Our DFT code projects the states on free atoms' orbitals, made orthogonal by Löwdin's method, and our own script averages over energy, so counts and shares are approximate.", "A shell's centre is the mean energy of the middle 80% of its filled states, over all its element's atoms, and its marks are the means around their 10% and 90% points. Its count includes its share of the bonds, so a formally empty shell has one too.", "Energies are from the Fermi level, and states are counted down to −12 eV, or −17 for Zr 4d, Ga 4s and Ga 4p. A shell may have gaps between its marks, so its centre is a mean and needn't be a level. Weight in a distant band can pull a mark far out, and the centre too.", "Densities of states are of both spins, and are converged to about 5%, except beside narrow peaks and in dips. Those at the Fermi level are averaged over about 0.1 eV, so beside a steep edge they take in its tail.", "The rest of the states lies in shells that aren't named, such as most elements' outer s, or in no orbital, as between the atoms. Most metals' empty p shells aren't projected on, so their neighbours' counts and shares take in part of that weight.", "The empty d shell of Sr is projected on for the shares, and not for the counts.", "The d shell of Sr is wide enough to take in part of the neighbours' states, so its weight at the Fermi level can be too high.", "These states are calculated without spin–orbit coupling, which would split Pt 5d."], "values": {"filled_shells": {"Zr 4d": {"electrons_per_atom": 2.9, "centre_eV": -2.8, "lower_mark_eV": -6.4, "upper_mark_eV": -0.3}, "Pt 5d": {"electrons_per_atom": 9.0, "centre_eV": -3.48, "lower_mark_eV": -4.9, "upper_mark_eV": -2.2}, "Ga 4s": {"electrons_per_atom": 1.3, "centre_eV": -6.55, "lower_mark_eV": -8.5, "upper_mark_eV": -1.9}, "Ga 4p": {"electrons_per_atom": 2.5, "centre_eV": -2.64, "lower_mark_eV": -5.5, "upper_mark_eV": -0.3}}, "states_at_the_fermi_level_per_eV_per_atom": 0.63, "mean_states_per_eV_per_atom_in_ranges_from_the_fermi_level": {"−1.5 to 0 eV": 0.52, "−0.3 to 0 eV": 0.66, "0 to 0.3 eV": 0.53, "0 to 1.5 eV": 0.43}, "shares_at_the_fermi_level_percent": {"Ga 4p": 38, "Zr 4d": 27, "Pt 5d": 18, "Sr 4d": 9, "Ga 4s": 1, "the rest": 7}, "states_at_the_fermi_level_per_eV_per_atom_of_its_element": {"Sr 4d": 0.33, "Zr 4d": 1.02, "Pt 5d": 0.35, "Ga 4s": 0.016, "Ga 4p": 0.72}}, "structure": {"cell": {"a": 4.426, "c": 7.375}, "sites": [["Sr", "1a", 0, 0, 0], ["Zr", "1b", 0, 0, 0.5], ["Pt", "2d", "1/3", "2/3", 0.3143], ["Ga", "2d", "1/3", "2/3", 0.6968]], "relaxed_in": "r²SCAN", "starting_structure": "a calculated one from the Alexandria database"}, "ground_state": {"method": "r²SCAN", "program": "our DFT code", "energy_above_hull_meV_per_atom": 6, "magnetic_order": "none"}, "notes_on_the_results": {"notes": ["Within 1.5 eV of the Fermi level the density of states, per eV and atom and averaged over about 0.1 eV, is highest (0.77) at the upper end of that range. Within 1.5 eV of the Fermi level it is lowest (0.24) at the lower end of that range."]}, "run_times": {"this_property": ["Our DFT code, r²SCAN single point with density of states, 2 runs (6 atoms, 405 k-points, 2,601-point k-mesh for the density of states): 12 to 14 s each on 16 vCPUs (AMD EPYC).", "Of these, the runs added for the analysis of the shells (methods run: r²SCAN) used 3.2 vCPU-minutes.", "Of these, the runs added for the analysis of the Fermi level (methods run: r²SCAN) used 3.7 vCPU-minutes.", "A calculation may also rest on runs that weren't added for it."]}}